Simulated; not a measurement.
{"formula": "Cs12NbIn6As9", "space_group": "P-1", "property": "relaxed structure and formation energy", "method": {"name": "r²SCAN+rVV10", "program": "dft"}, "notes": ["A learned potential took the relaxation's first steps, and DFT finished it. No distortion of lower symmetry was looked for, except any that an order of spins or orbitals brings, so the crystal may be unstable against one.", "The hull is built from a list of measured and predicted phases of these elements, in the same method. Most of those were relaxed by a learned potential and then loosely by DFT, which in a few left the potential's cell as it was.", "In our tests the cohesive energies of 22 transition metals missed by 0.4 eV per atom on average, and a compound carries its elements' errors in proportion.", "A label such as Cs1 counts that element's sites, in the structure's order.", "The formation energy is relative to bcc Cs, bcc Nb, fcc In and grey As.", "Our list of phases has no other structure of this formula, so none was compared."], "caution": "Some of these results are doubtful; see the notes after them.", "values": {"formation_energy_eV_per_atom": -0.647, "energy_above_hull_meV_per_atom": 0, "cohesive_energy_eV_per_atom": 2.77, "band_gap_eV": 1.05, "gap_is_direct": false, "least_direct_gap_eV": 1.14, "density_g_per_cm3": 4.98, "volume_Å3_per_atom": 36.36, "magnetic_order": "none", "dimensions_of_bonding": 3, "is_polar": false, "nearest_neighbours_Å": {"Nb–As": 2.38, "In–As": 2.67, "Cs–As": 3.47, "Cs–In": 3.61}, "neighbours": {"Cs1": "6 As (2 at 3.55, 2 at 3.78 and 2 at 3.85 Å) and 2 Cs at 3.79 Å", "Cs2": "6 As (2 at 3.56, 2 at 3.69 and 2 at 3.91 Å), 2 Nb at 3.71 Å, 2 In at 3.76 Å and 4 Cs (2 at 3.90 and 2 at 4.00 Å)", "Cs3": "5 As at 3.79 to 3.92 Å, 1 Nb at 3.87 Å, 1 Cs at 3.89 Å and 1 In at 3.91 Å", "Cs4": "5 As (4 at 3.63 to 3.89 and 1 at 4.44 Å), 4 In at 3.72 to 4.44 Å and 4 Cs (1 at 3.89, 1 at 3.92 and 2 at 4.15 Å)", "Cs5": "5 As at 3.66 to 3.97 Å, 1 In at 3.76 Å and 5 Cs at 3.91 to 4.20 Å", "Cs6": "5 As at 3.56 to 4.25 Å, 2 Cs at 4.00 and 4.11 Å and 2 In at 4.26 and 4.34 Å [2 more Cs at 4.27 to 4.40 Å]", "Cs7": "3 In (1 at 3.61, 1 at 3.84 and 1 at 3.90 Å), 5 Cs at 3.63 to 4.20 Å and 6 As at 3.68 to 4.05 Å", "Cs8": "4 As at 3.64 to 3.78 Å, 3 In (1 at 3.72, 1 at 3.75 and 1 at 3.84 Å) and 5 Cs at 3.88 to 4.15 Å", "Cs9": "6 As at 3.49 to 4.26 Å, 4 Cs at 3.85 to 4.40 Å, 2 In at 3.89 and 4.10 Å and 1 Nb at 3.91 Å", "Cs10": "5 As (4 at 3.66 to 3.79 and 1 at 4.30 Å), 5 Cs at 3.91 to 4.30 Å and 3 In (1 at 3.91, 1 at 4.07 and 1 at 4.17 Å) [1 more As at 5.13 Å]", "Cs11": "5 As at 3.58 to 3.90 Å, 1 In at 3.65 Å and 3 Cs (1 at 3.81, 1 at 3.97 and 1 at 4.00 Å)", "Cs12": "3 In (1 at 3.61, 1 at 3.77 and 1 at 3.86 Å), 5 Cs at 3.63 to 4.15 Å and 4 As at 3.63 to 3.92 Å", "Cs13": "5 As at 3.47 to 4.34 Å, 2 In at 3.73 and 3.77 Å and 5 Cs at 3.85 to 4.40 Å [1 more As at 4.86 Å]", "Nb": "4 As at 2.38 to 2.54 Å and 1 In at 3.27 Å [NbAs₄ tetrahedron]", "In1": "3 As (1 at 2.67, 1 at 2.72 and 1 at 2.77 Å) and 2 In at 3.00 and 3.28 Å [InAs₃, with angles of 100, 104 and 115°]", "In2": "4 As at 2.70 to 2.76 Å, 3 In (1 at 3.28, 1 at 3.53 and 1 at 3.61 Å) and 2 Cs at 3.61 and 3.90 Å [InAs₄ tetrahedron, angles 97 to 124°]", "In3": "3 As (1 at 2.85 and 2 at 2.86 Å) [InAs₃ trigonal pyramid]", "In4": "3 As (2 at 2.78 and 1 at 2.82 Å), 1 In at 3.00 Å, 1 Nb at 3.27 Å and 1 Cs at 3.61 Å", "In5": "3 As (1 at 2.84, 1 at 2.93 and 1 at 2.95 Å), 2 In at 3.53 and 3.55 Å and 4 Cs at 3.65 to 3.86 Å", "In6": "3 As (1 at 2.81, 1 at 2.84 and 1 at 2.90 Å), 1 Nb at 3.39 Å, 2 In at 3.66 and 3.79 Å and 4 Cs (2 at 3.77, 1 at 3.84 and 1 at 3.89 Å)", "As1": "1 Nb at 2.54 Å, 2 In at 2.78 and 2.86 Å and 7 Cs at 3.69 to 4.34 Å", "As2": "3 In (1 at 2.76, 1 at 2.77 and 1 at 2.95 Å) and 7 Cs (6 at 3.64 to 3.92 and 1 at 4.44 Å)", "As3": "3 In (1 at 2.70, 1 at 2.72 and 1 at 2.93 Å) and 6 Cs at 3.55 to 3.95 Å", "As4": "2 In at 2.67 and 2.84 Å (80° apart) and 7 Cs at 3.63 to 3.83 Å", "As5": "1 Nb at 2.38 Å and 7 Cs at 3.47 to 4.05 Å [distorted AsNbCs₇ cube]", "As6": "2 In at 2.71 and 2.72 Å (74° apart) and 8 Cs at 3.63 to 4.05 Å", "As7": "3 In (1 at 2.78, 1 at 2.86 and 1 at 2.90 Å) and 7 Cs at 3.66 to 4.30 Å", "As8 and As9": "1 Nb at 2.52 to 2.53 Å, 2 In at 2.81 to 2.85 Å and 6 Cs at 3.56 to 4.26 Å"}, "lowest_mixture_of_other_formulas": [{"formula": "Cs7NbIn3As5", "space_group": "P-1", "share_of_atoms": 0.571, "formation_energy_eV_per_atom": -0.639, "structure_is_from": "the Materials Project"}, {"formula": "Cs5In3As4", "space_group": "P2_1/c", "share_of_atoms": 0.429, "formation_energy_eV_per_atom": -0.643, "structure_is_from": "the Materials Project"}], "energy_above_that_mixture_meV_per_atom": -6}, "measured": ["Measured at an unlisted temperature: a = 9.519 Å, b = 9.540 Å, c = 25.156 Å, α = 86.87°, β = 87.20° and γ = 63.81° (Gascoin and Sevov, Inorganic Chemistry, 2003; COD 4312690). The relaxed volume is 0.5% smaller. In the measured cell, the relaxed fractional coordinates put every atom within 0.05 Å of its measured place.", "Measured: density 4.952 g/cm³ (triclinic, calculated from X-ray cell).", "Measured: volume 36.54 Å³/atom (293 K, diffraction)."], "structure": {"cell": {"a": 9.468, "b": 9.527, "c": 25.178, "alpha": 86.7, "beta": 87.05, "gamma": 63.95}, "sites": [["Cs", "1a", 0, 0, 0], ["Cs", "1b", 0, 0, 0.5], ["Cs", "2i", 0.0556, 0.4486, 0.3059], ["Cs", "2i", 0.1493, 0.1154, 0.7427], ["Cs", "2i", 0.1774, 0.735, 0.132], ["Cs", "2i", 0.2061, 0.5396, 0.534], ["Cs", "2i", 0.2471, 0.1898, 0.936], ["Cs", "2i", 0.2926, 0.6358, 0.7487], ["Cs", "2i", 0.3318, 0.0553, 0.568], ["Cs", "2i", 0.3799, 0.2957, 0.1798], ["Cs", "2i", 0.4604, 0.7399, 0.984], ["Cs", "2i", 0.4707, 0.1844, 0.8142], ["Cs", "2i", 0.4757, 0.3772, 0.3841], ["Nb", "2i", 0.2414, 0.0562, 0.3875], ["In", "2i", 0.0543, 0.1571, 0.1595], ["In", "2i", 0.0799, 0.3806, 0.0592], ["In", "2i", 0.1261, 0.766, 0.3767], ["In", "2i", 0.1739, 0.0039, 0.266], ["In", "2i", 0.3011, 0.5587, 0.8953], ["In", "2i", 0.4712, 0.2678, 0.6659], ["As", "2i", 0.0244, 0.9032, 0.6443], ["As", "2i", 0.0511, 0.5213, 0.8414], ["As", "2i", 0.1606, 0.5861, 0.0029], ["As", "2i", 0.198, 0.8796, 0.865], ["As", "2i", 0.2095, 0.2558, 0.4461], ["As", "2i", 0.2853, 0.0803, 0.0827], ["As", "2i", 0.2981, 0.6807, 0.2775], ["As", "2i", 0.3683, 0.7886, 0.4334], ["As", "2i", 0.4149, 0.0571, 0.3084]], "relaxed_in": "r²SCAN+rVV10", "before_relaxation": {"source": "a measured one from the Crystallography Open Database", "space_group": "P-1", "cell": {"a": 9.519, "b": 9.54, "c": 25.156, "alpha": 86.87, "beta": 87.2, "gamma": 63.81}, "sites": [["Cs", "1a", 0, 0, 0], ["Cs", "1b", 0, 0, 0.5], ["Cs", "2i", 0.0572, 0.4481, 0.3056], ["Cs", "2i", 0.1496, 0.1135, 0.7418], ["Cs", "2i", 0.178, 0.7356, 0.1321], ["Cs", "2i", 0.2038, 0.5414, 0.535], ["Cs", "2i", 0.2461, 0.1902, 0.9357], ["Cs", "2i", 0.2918, 0.6349, 0.748], ["Cs", "2i", 0.33, 0.0558, 0.5679], ["Cs", "2i", 0.3806, 0.2952, 0.1793], ["Cs", "2i", 0.4604, 0.7388, 0.9842], ["Cs", "2i", 0.4708, 0.1837, 0.8141], ["Cs", "2i", 0.4731, 0.3774, 0.3848], ["Nb", "2i", 0.2421, 0.0582, 0.3883], ["In", "2i", 0.0546, 0.1581, 0.1598], ["In", "2i", 0.0787, 0.3811, 0.0592], ["In", "2i", 0.1289, 0.7691, 0.3765], ["In", "2i", 0.1747, 0.0062, 0.2666], ["In", "2i", 0.2988, 0.5595, 0.895], ["In", "2i", 0.4738, 0.2654, 0.6654], ["As", "2i", 0.0239, 0.9014, 0.6439], ["As", "2i", 0.0499, 0.5216, 0.8412], ["As", "2i", 0.1598, 0.5855, 0.0034], ["As", "2i", 0.1964, 0.8791, 0.8645], ["As", "2i", 0.2096, 0.2558, 0.4463], ["As", "2i", 0.2836, 0.0817, 0.0827], ["As", "2i", 0.2977, 0.6833, 0.2776], ["As", "2i", 0.3695, 0.7886, 0.4343], ["As", "2i", 0.4158, 0.0578, 0.3085]]}}, "notes_on_the_results": {"notes": ["Through its 4 As, Nb shares edges with 3 In. Through its 3 to 4 As, each In shares edges with 0 to 1 Nb and 2 to 3 In, and a corner with 0 to 1 In (In–As–In 128°). That count leaves out Cs.", "The relaxed crystal is itself among the listed phases, one from the Materials Project, and the Materials Project or the COD lists a sample in its space group.", "No moments survive from a start with parallel spins.", "The band gap is indirect, from the zone-boundary point k = (0, 0.5, 0) to Γ. The least direct gap lies at the zone-boundary point k = (0, 0.5, 0). Here k is in the reciprocal axes of the conventional cell.", "At its size, the gap in r²SCAN+rVV10 is typically 20 to 40% too narrow, by our tests, and can be under half the real one."], "on_the_method": {"known_error": "On compounds with a large volume per atom in our tests, it missed measured formation enthalpies by 0.06 eV per atom and volumes by 1.7% on average. Its competing phases and elements may have used any of our builds. Put on one zero, their energies agreed within 0.13 meV per atom in nine of ten, but about one magnetic run in fifty ended in another state."}}, "run_times": {"relaxation_and_ground_state": ["The learned potential PET-MAD, first guess at the structure, which DFT may not use (56 atoms): 21 s on 4 vCPUs (Intel Xeon).", "r²SCAN+rVV10 single point (56 atoms, 9 k-points, spin-polarised): 52 s on 16 vCPUs (Intel Xeon).", "r²SCAN+rVV10 relaxation, 2 runs (56 atoms): 32 s (9 k-points, 7 steps) and 32 s (24 k-points, 2 steps) on 16 vCPUs (AMD EPYC).", "r²SCAN+rVV10 single point with band energies, 3 runs (56 atoms, 9 k-points): from 60 s (bands at 44 k-points) to 1.7 min (bands at 36 k-points) on 16 vCPUs, summing to 4.4 min.", "Together these used 1.7 vCPU-hours."]}}